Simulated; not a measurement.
{"formula": "Sr2AlNbO6", "space_group": "Fm-3m", "property": "refractive index and optical absorption", "method": {"name": "r²SCAN by independent particles, moved to HSE06's gap, without excitons, local fields, phonons or spin–orbit coupling", "program": "dft", "known_error": "In our tests on 54 crystals with direct gaps over 1.2 eV, it missed the refractive index measured below the gap by 3% on average, while Abbe numbers were about a quarter too high, and absorption near the edge was often only half the measured."}, "notes": ["The onsets share the error of HSE06's gap. In our tests on 35 oxides of early transition metals to which it gave over 4 eV, HSE06's gap was always wider than the measured one, mostly an edge of absorption, by 1.0 eV on average.", "The remaining notes are on the crystal's structure and ground state.", "In a wide-gap oxide of Ti, V, Nb, Ta, Mo or W, the gap in r²SCAN is typically 0 to 15% below the measured edge of absorption, by our tests."], "structure": {"cell": {"a": 7.787}, "sites": [["Sr", "8c", 0.25, 0.25, 0.25], ["Al", "4a", 0, 0, 0], ["Nb", "4b", 0.5, 0.5, 0.5], ["O", "24e", 0.2455, 0, 0]], "relaxed_in": "r²SCAN", "starting_structure": "a calculated one from the Materials Cloud three-dimensional crystals database, as copied in the data set Massive Atomic Diversity"}, "values": {"refractive_index_at_long_wavelengths": 2.04, "electronic_permittivity": 4.16, "refractive_index_at_589_nm": 2.09, "abbe_number": 30, "onset_of_direct_absorption_at_1_per_μm_eV": 4.75, "onset_above_band_gap_eV": 0.23, "onset_of_direct_absorption_at_10_per_μm_eV": 5.21, "direct_absorption_at_589_nm_per_μm": 0, "efficiency_of_an_ideal_solar_cell_0.5_μm_thick_by_direct_absorption_percent": 0.0}, "ground_state": {"method": "r²SCAN", "program": "dft", "energy_above_hull_meV_per_atom": 0, "magnetic_order": "none"}, "notes_on_the_results": {"notes": ["Every transition is moved up by 1.02 eV, which makes the least direct gap 4.52 eV, as in HSE06. That is also its band gap.", "The transition across r²SCAN's least direct gap, at Γ, is forbidden or nearly so: its Kane energy 2|p|²/m is under 0.01 eV. The first transition at that point whose mean Kane energy is 1 eV or more lies 0.61 eV higher.", "Up to 12 eV, the mean ε₂, smoothed, has peaks of 9.2 at 6.0 eV, 5.5 at 9.9 eV and 6.0 at 10.7 eV."]}, "run_times": {"this_property": ["HSE06 single point (10 atoms, 4×4×4 k-mesh): 5 s on 16 vCPUs (AMD EPYC).", "r²SCAN single point with independent-particle optics, 2 runs (10 atoms, 5×5×5 k-mesh): 3 s (1 k-point for the optics, 31 empty bands) and 13 s (43 empty bands) on 4 vCPUs (AMD EPYC).", "Together these used 2.4 vCPU-minutes."]}}